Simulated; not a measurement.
{"formula": "Cs3Sn2Br7", "space_group": "I4/mmm", "property": "orbital make-up of the electronic states", "method": {"name": "r²SCAN+rVV10, with Löwdin's projections of the states", "program": "our DFT code", "known_error": "In our tests on 61 crystals, our DFT code and VASP agreed within 0.05 eV on a centre and 1 point on a share nine times in ten, but another choice of orbitals often changes a share by 10 to 60% of itself, and typically moves a centre by 0.1 eV, or by 0.3 for an early metal's d and 0.7 for a metal's p."}, "notes": ["Our DFT code projects the states on free atoms' orbitals, made orthogonal by Löwdin's method, and our own script averages over energy, so counts and shares are approximate.", "A shell's centre is the mean energy of the middle 80% of its filled states, over all its element's atoms, and its marks are the means around their 10% and 90% points. Its count includes its share of the bonds, so a formally empty shell has one too.", "Energies are from the valence-band top, and states are counted down to −17 eV. A shell may have gaps between its marks, so its centre is a mean and needn't be a level. Weight in a distant band can pull a mark far out, and the centre too.", "The shares of the highest filled and the lowest empty state are means over any states that are degenerate with them. Those within 0.3 eV can differ, since a flatter band nearby can outweigh that state.", "The rest of the states lies in shells that aren't named, such as most elements' outer s, or in no orbital, as between the atoms. Most metals' empty p shells aren't projected on, so their neighbours' counts and shares take in part of that weight.", "The empty d shell of Cs isn't projected on, so the other atoms' shares take in part of that weight.", "These states are calculated without spin–orbit coupling, which would split Br 4p, Cs 5p and Sn 5p.", "The remaining notes are on the crystal's structure and ground state.", "With spin–orbit coupling a gap in r²SCAN+rVV10 is usually too narrow, so it needn't be nearer the real one than the gap without."], "caution": "The crystal's structure or ground state is in some doubt; see the notes after the results.", "values": {"filled_shells": {"Cs 5p": {"electrons_per_atom": 6.0, "centre_eV": -9.13, "lower_mark_eV": -9.2, "upper_mark_eV": -9.1}, "Sn 5s": {"electrons_per_atom": 1.9, "centre_eV": -6.14, "lower_mark_eV": -9.4, "upper_mark_eV": -1.2}, "Sn 5p": {"electrons_per_atom": 1.6, "centre_eV": null, "lower_mark_eV": null, "upper_mark_eV": -2.6}, "Br 4p": {"electrons_per_atom": 5.5, "centre_eV": -3.46, "lower_mark_eV": -5.2, "upper_mark_eV": -2.6}}, "shares_within_0.3_eV_of_the_valence_band_top_percent": {"Br 4p": 52, "Sn 5s": 37, "Sn 5p": 8, "the rest": 3}, "shares_within_0.3_eV_of_the_conduction_band_bottom_percent": {"Sn 5p": 82, "Br 4p": 4, "the rest": 14}, "shares_of_the_highest_filled_state_percent": {"Br 4p": 56, "Sn 5s": 40, "Sn 5p": 2, "the rest": 2}, "shares_of_the_lowest_empty_state_percent": {"Sn 5p": 83, "Br 4p": 2, "the rest": 15}}, "structure": {"cell": {"a": 5.765, "c": 29.273}, "sites": [["Cs", "2a", 0, 0, 0], ["Cs", "4e", 0, 0, 0.1797], ["Sn", "4e", 0, 0, 0.3995], ["Br", "2b", 0, 0, 0.5], ["Br", "4e", 0, 0, 0.3007], ["Br", "8g", 0, 0.5, 0.0961]], "relaxed_in": "r²SCAN+rVV10", "starting_structure": "a calculated one from the Alexandria database"}, "ground_state": {"method": "r²SCAN+rVV10", "program": "our DFT code", "energy_above_hull_meV_per_atom": 9, "magnetic_order": "none"}, "notes_on_the_results": {"notes": ["Part of Sn 5p lies far down, among the s bands, which pull its lower mark down to −15.8 eV, and can pull its centre too, which comes out at −5.99 eV, so neither is given as a value.", "The highest energy at which Cs 5p holds most of the states is −9.06 eV, and the next band begins 0.20 eV above that.", "The remaining notes are on the crystal's structure and ground state.", "At its size, the gap in r²SCAN+rVV10 is typically 20 to 40% too narrow, by our tests, and can be under half the real one."]}, "run_times": {"this_property": ["Our DFT code, r²SCAN+rVV10 single point with density of states (12 atoms, 5×5×5 k-mesh, 10×10×10 k-mesh for the density of states): 48 s on 16 vCPUs (Intel Xeon)."]}}